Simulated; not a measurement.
{"formula": "Mg4B6O12S", "space_group": "I-43m", "property": "piezoelectric response", "method": {"name": "r²SCAN, from the Berry phases and stresses of strained cells, the Born charges and the vibrations at Γ, at 0 K", "program": "dft", "known_error": "In our tests of r²SCAN on three crystals like wurtzite, d₃₃ was 2 to 20% from the measured one, and a soft crystal's coefficients, or those whose electrons' and atoms' parts largely cancel, can be much further off."}, "notes": ["The coefficients are the independent ones of one domain, in Voigt's notation, with x along a and y in the plane of a and b. e is for a held strain, and d for a free crystal. Both change sign in the inverted crystal.", "The remaining notes are on the crystal's structure and ground state.", "The gap in r²SCAN is typically 20 to 30% too narrow, by our tests."], "values": {"largest_longitudinal_e_C_per_m2": 0.46, "largest_longitudinal_d_pC_per_N": 2.7, "largest_shear_d_pC_per_N": 4.6, "size_of_hydrostatic_d_pC_per_N": 0.0, "largest_longitudinal_g_mV_m_per_N": 38.0, "largest_thickness_coupling_k2_percent": 1.1, "largest_shear_thickness_coupling_k2_percent": 2.6, "largest_clamped_film_e31f_C_per_m2": 0.44, "largest_harvesting_figure_GPa": 2.8, "e_C_per_m2": {"e14": 0.4}, "d_pC_per_N": {"d14": 4.6}, "elastic_constants_GPa": {"C11": 267, "C12": 131, "C44": 86.9}}, "structure": {"cell": {"a": 7.682}, "sites": [["Mg", "8c", 0.1803, 0.1803, 0.1803], ["B", "12d", 0.25, 0.5, 0], ["O", "24g", 0.1451, 0.1451, 0.4303], ["S", "2a", 0, 0, 0]], "relaxed_in": "r²SCAN", "starting_structure": "a guess, made by putting other elements into another crystal's structure, and relaxing or resizing it with learned potentials"}, "ground_state": {"method": "r²SCAN", "program": "dft", "energy_above_hull_meV_per_atom": 0, "magnetic_order": "none"}, "notes_on_the_results": {"notes": ["The longitudinal e is largest in size along [111], at +0.46 C/m². Of that, −0.20 comes from the electrons with the atoms held, and +0.66 from the atoms' shifts, to which the vibration at 160 cm⁻¹ (67% O and 25% Mg, by kinetic energy) gives +0.57.", "A plate's most nearly longitudinal thickness vibration has a coupling k² of up to 1.1%, with the plate's normal along [111]. Along it, the static permittivity with the cell held is 7.7, and the stiffness against stretching is 292 GPa. A shear thickness vibration's k² is up to 2.6%, with the normal along [110]. Its motion is along (x, y, z) = (0.00, 0.00, 1.00), with an e of 0.40 C/m² in size and a stiffness at zero field of 86.9 GPa. The static permittivity along that normal is 7.7.", "In a film that its substrate holds in the plane, the transverse coefficient e₃₁,f, which is the charge on its faces for a stretch in the plane, is up to 0.44 C/m² in size, with the film's normal along (x, y, z) = (0.49, 0.49, 0.72). With that normal, e₃₁,f is −0.44 C/m² for a stretch along (x, y, z) = (0.71, −0.71, 0.00), against −0.30 for one across that. Of the −0.44, +0.19 comes from the electrons with the atoms held, and −0.63 from the atoms' shifts, to which the vibration at 160 cm⁻¹ (67% O and 25% Mg, by kinetic energy) gives −0.54. The harvesting figure e₃₁,f²/ε is up to 2.8 GPa, with the normal along (x, y, z) = (0.49, 0.49, 0.72), where the film's relative permittivity is 7.8.", "In size, the largest longitudinal d is 2.7 pC/N, along [111]. The largest voltage coefficient g of a plate with electrodes on its faces, which is d over the free crystal's permittivity, both along its normal, is 38.0 mV m/N, along [111]. The largest shear coefficient of any cut is 4.6 pC/N in size, with the field along [001], and the shear in the plane normal to the field. The crystal isn't polar, so an equal pressure on all sides gives no polarisation."]}, "run_times": {"this_property": ["r²SCAN DFPT Γ-point phonons, permittivity and Born charges with their ground state (23 atoms, 4×4×4 k-mesh, further k-points of its own for the field's response): 24 s on 16 vCPUs (AMD EPYC).", "r²SCAN single point with Berry-phase polarisation, 3 runs (23 atoms, 4×4×4 k-mesh): 7 to 16 s each on 4 vCPUs, summing to 30 s.", "Together these used 8.4 vCPU-minutes."]}}